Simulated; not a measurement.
{"material": "amorphous SiO₂/largely crystalline HfO₂ with an oxide layer of 50% Mg and 50% Th", "family": "dipole layers between amorphous silica and largely crystalline hafnia", "design": {"dopant": "Th", "codopant": "Mg", "share": 50}, "added_cations_1e14_per_cm2": {"Mg": 3.63, "Th": 3.63}, "method": "Learned potentials made this structure. NEP89 quenched the two films, and PET-MAD relaxed them, and then, with every mass set to 25 u, melted the middle of the stack at 5000 K, held it at 3200 K for 4.5 ps, cooled it to 1400 K in 9 ps and then to 100 K, and relaxed it. r²SCAN at 500 eV (PAW, Γ point, dipole correction) then relaxed it for up to 12 steps, towards 0.12 eV/Å. Atoms tagged 0 stayed where the potentials put them, and those tagged 2 moved as one body. The undoped stacks' and crystalline oxides' values were calculated beforehand in the DFT code, with the same PAW files. A threshold shift is the vacuum step of a blank, which is the same stack with a layer of HfO₂, less this stack's.", "check_against_measurements": "This method missed its check: for six elements, differences between mean shifts were 0.32 V off, where 0.25 was allowed and predicting no change gives 0.44. That supports a large change's direction, and not its size. The other quantities are unchecked. No measured shift was compared for Th.", "limits": "There is no silicon channel, gate metal or fixed charge, and the layer was put at the interface by hand. The potentials have no explicit long-range electrostatics. PET-MAD's energies favour large dipoles more than r²SCAN's do, so it probably exaggerates differences between layers. The slab's free faces can set its gap. The melt's height is fixed by an assumed volume for each oxide, which the added thickness mostly repeats.", "note": "This is one small glass. Its step scatters from glass to glass by 0.6 to 1.2 V, depending on the layer, so only the mean of many is a prediction. A state's shares are as the DFT code divides it among the atoms, and another division would give other shares.", "zero_of_the_shifts": "The blank only adds HfO₂ to HfO₂, which should shift nothing, yet its vacuum step lies 0.26 ± 0.05 V from that of the stack with no layer, for an unknown cause. So the zero of these shifts is unsure by about that much, and those from the blank were mostly more negative than the measured ones.", "threshold_shift_of_all_cells_V": {"mean": -0.279, "standard_error": 0.066, "cells": 128, "mean_from_the_stack_with_no_layer": -0.014}, "r2SCAN": {"vacuum_step_hafnia_less_silica_eV": -2.166, "slab_gap_eV": 3.255, "highest_filled_state_shares": {"O": 0.95, "Si": 0.03, "Hf": 0.01, "Mg": 0.01, "Th": 0.0}, "lowest_empty_state_shares": {"O": 0.4, "Si": 0.0, "Hf": 0.6, "Mg": 0.0, "Th": 0.0}, "threshold_shift_V": 1.139, "largest_force_left_eV_per_angstrom": 0.111, "dopants": {"Mg": {"effective_coordination_number": 4.34, "oxygen_bond_angstrom": 2.015, "share_of_its_oxygens_on_Si": 0.44, "share_of_its_oxygens_on_Hf": 0.5}, "Th": {"effective_coordination_number": 5.97, "oxygen_bond_angstrom": 2.376, "share_of_its_oxygens_on_Si": 0.33, "share_of_its_oxygens_on_Hf": 0.62}}, "Si_O_Si_bridges": 42, "oxygens_on_one_Si": 12, "O_O_bonds": 0}, "structure_from_the_learned_potentials": {"cell_angstrom": [10.5, 10.5, 29.0], "elements": "O Si O Si O O O O O O Si O Si O O O O Si O Si O O O Si O O Si O O O O Si Si Si O O Si O Si O O O O O O O Si Si Si O Si O Si Si O Si O O O O Si O Si Si O O O O O O Si O O Hf O O O O O O O Hf O O Hf O O Hf Hf Hf Hf O O O O O Hf O O O O O Hf O Hf Hf Hf O Hf O Hf Hf O O O Hf O Hf Hf O O O O Hf O O O O O O Hf O O Hf O O Hf O O Hf Hf O O O O Mg O O Th O O O O Mg O Mg Th O O O Mg Th O Th", "tags": "10001100010110110101101110011001111100011100111000100111100001000000010011211212221112221112221121211221212112211211211221221222211222112112221111111111111111111111", "positions_angstrom": [[0.352, 5.974, 10.807], [8.499, 0.38, 6.434], [6.005, 5.307, 8.027], [9.253, 5.872, 6.97], [5.26, 0.373, 12.321], [6.838, 3.59, 9.998], [2.183, 1.842, 8.215], [8.112, 10.235, 7.878], [0.698, 2.908, 6.295], [4.202, 8.141, 12.136], [9.8, 2.844, 7.142], [7.584, 6.504, 10.342], [0.982, 2.117, 9.332], [5.594, 0.103, 7.408], [2.697, 4.9, 11.584], [7.357, 2.013, 12.014], [1.512, 9.627, 7.884], [5.862, 1.566, 15.54], [10.091, 1.973, 8.478], [8.268, 7.695, 9.467], [4.24, 4.106, 9.532], [7.318, 10.379, 5.422], [6.457, 0.686, 9.959], [4.168, 4.615, 11.059], [7.647, 9.989, 12.299], [7.854, 5.862, 6.137], [1.434, 7.113, 6.12], [0.473, 10.465, 12.932], [2.891, 8.248, 9.799], [1.994, 0.681, 5.855], [9.397, 4.352, 7.508], [10.453, 7.382, 11.511], [1.562, 0.751, 11.996], [1.103, 4.605, 11.255], [1.123, 2.458, 19.3], [1.467, 7.991, 11.967], [5.011, 2.874, 6.22], [5.503, 6.865, 5.919], [4.252, 7.87, 5.927], [7.003, 8.744, 9.215], [9.816, 7.347, 13.005], [2.718, 10.192, 11.564], [9.069, 6.907, 8.233], [4.816, 9.271, 5.211], [9.532, 8.204, 10.432], [5.175, 5.858, 11.185], [6.671, 3.395, 11.612], [2.5, 8.381, 8.276], [2.096, 2.129, 6.611], [8.59, 2.023, 6.412], [2.907, 8.614, 11.366], [5.71, 4.23, 5.638], [5.738, 3.947, 8.903], [6.71, 6.126, 11.619], [7.307, 4.713, 12.258], [6.681, 0.56, 11.593], [0.377, 4.158, 12.613], [1.685, 7.072, 7.74], [0.053, 6.23, 6.002], [9.991, 10.393, 6.128], [1.025, 9.971, 6.354], [5.008, 3.398, 11.857], [6.66, 10.376, 8.59], [6.28, 5.552, 6.426], [3.852, 8.416, 7.394], [5.303, 1.534, 5.338], [3.381, 3.003, 6.185], [5.571, 2.79, 7.764], [1.128, 8.597, 5.525], [1.089, 3.609, 9.977], [5.718, 0.02, 5.785], [2.946, 6.941, 5.434], [3.628, 8.858, 14.674], [10.118, 0.916, 19.4], [6.362, 9.321, 21.969], [6.69, 3.699, 18.811], [7.167, 8.049, 19.115], [6.359, 4.074, 21.97], [8.507, 4.806, 14.985], [8.112, 3.748, 23.781], [8.111, 8.999, 23.782], [4.609, 5.188, 22.264], [6.67, 0.466, 18.568], [1.284, 10.282, 20.176], [9.775, 4.061, 19.562], [9.86, 9.322, 21.965], [1.118, 1.306, 23.729], [8.11, 10.437, 22.256], [10.347, 4.07, 14.504], [2.668, 4.066, 19.336], [0.253, 1.258, 15.758], [9.863, 1.347, 21.774], [4.612, 1.306, 23.728], [2.858, 4.075, 21.971], [8.785, 2.367, 19.687], [0.913, 3.116, 15.848], [4.612, 10.436, 22.256], [4.656, 0.144, 20.236], [1.108, 3.746, 23.789], [9.574, 2.091, 14.36], [6.904, 2.436, 16.441], [6.361, 6.598, 21.779], [2.86, 7.852, 23.36], [0.424, 6.062, 15.264], [2.86, 2.599, 23.356], [9.274, 7.76, 19.622], [9.861, 2.601, 23.357], [8.414, 5.57, 20.079], [3.511, 9.796, 16.433], [1.106, 8.999, 23.783], [1.11, 5.186, 22.263], [0.787, 6.461, 17.171], [4.316, 4.991, 20.141], [2.863, 1.352, 21.768], [9.534, 4.582, 17.693], [2.504, 8.45, 19.901], [4.606, 3.746, 23.784], [5.509, 9.277, 18.951], [7.711, 4.2, 16.751], [9.864, 4.071, 21.97], [8.103, 1.309, 23.726], [1.751, 8.039, 16.537], [1.117, 6.558, 23.732], [1.109, 10.438, 22.255], [9.824, 0.747, 17.452], [2.865, 6.602, 21.776], [2.859, 9.326, 21.974], [9.86, 6.598, 21.779], [8.112, 6.558, 23.734], [7.467, 8.081, 15.158], [5.991, 2.008, 19.551], [6.359, 1.348, 21.77], [4.612, 8.995, 23.782], [6.361, 7.85, 23.361], [6.579, 5.72, 17.068], [1.82, 0.08, 15.575], [9.861, 7.854, 23.358], [0.87, 7.528, 19.371], [4.356, 7.714, 19.612], [6.358, 2.6, 23.354], [8.112, 5.188, 22.261], [4.611, 6.555, 23.738], [5.393, 8.958, 17.026], [9.461, 7.554, 17.675], [2.294, 1.961, 12.708], [9.056, 0.392, 13.403], [4.053, 2.486, 19.157], [3.122, 9.73, 18.456], [7.963, 9.433, 16.689], [4.553, 0.959, 16.342], [9.014, 9.741, 19.718], [1.014, 4.93, 20.201], [9.696, 9.847, 15.136], [2.855, 1.009, 19.677], [6.827, 7.104, 12.862], [8.298, 6.638, 14.132], [1.047, 8.589, 14.409], [5.355, 2.429, 14.33], [2.243, 5.207, 17.832], [6.739, 0.192, 15.122], [4.164, 1.917, 12.978], [5.7, 8.924, 13.67], [0.854, 1.105, 10.56], [6.116, 5.922, 19.187]]}, "structure_after_r2SCAN": {"cell_angstrom": [10.5, 10.5, 29.0], "elements": "O Si O Si O O O O O O Si O Si O O O O Si O Si O O O Si O O Si O O O O Si Si Si O O Si O Si O O O O O O O Si Si Si O Si O Si Si O Si O O O O Si O Si Si O O O O O O Si O O Hf O O O O O O O Hf O O Hf O O Hf Hf Hf Hf O O O O O Hf O O O O O Hf O Hf Hf Hf O Hf O Hf Hf O O O Hf O Hf Hf O O O O Hf O O O O O O Hf O O Hf O O Hf O O Hf Hf O O O O Mg O O Th O O O O Mg O Mg Th O O O Mg Th O Th", "tags": "10001100010110110101101110011001111100011100111000100111100001000000010011211212221112221112221121211221212112211211211221221222211222112112221111111111111111111111", "positions_angstrom": [[0.283, 5.941, 10.821], [8.499, 0.38, 6.434], [6.005, 5.307, 8.027], [9.253, 5.872, 6.97], [5.166, 0.402, 12.293], [6.828, 3.577, 10.002], [2.183, 1.842, 8.215], [8.112, 10.235, 7.878], [0.698, 2.908, 6.295], [4.105, 8.068, 12.175], [9.8, 2.844, 7.142], [7.57, 6.516, 10.363], [0.98, 2.089, 9.331], [5.594, 0.103, 7.408], [2.668, 4.936, 11.559], [7.28, 2.024, 12.043], [1.512, 9.627, 7.884], [5.61, 1.684, 15.601], [10.091, 1.973, 8.478], [8.248, 7.691, 9.46], [4.233, 4.126, 9.518], [7.318, 10.379, 5.422], [6.432, 0.685, 9.955], [4.139, 4.642, 11.039], [7.549, 10.012, 12.326], [7.854, 5.862, 6.137], [1.434, 7.113, 6.12], [0.323, 10.548, 12.895], [2.863, 8.32, 9.816], [1.994, 0.681, 5.855], [9.397, 4.352, 7.508], [10.381, 7.357, 11.508], [1.474, 0.755, 11.967], [1.07, 4.597, 11.31], [0.767, 2.735, 19.338], [1.383, 7.971, 11.956], [5.011, 2.874, 6.22], [5.503, 6.865, 5.919], [4.252, 7.87, 5.927], [6.986, 8.744, 9.208], [9.727, 7.373, 12.997], [2.646, 10.14, 11.773], [9.069, 6.907, 8.233], [4.816, 9.271, 5.211], [9.507, 8.209, 10.419], [5.154, 5.878, 11.168], [6.624, 3.418, 11.614], [2.5, 8.381, 8.276], [2.096, 2.129, 6.611], [8.59, 2.023, 6.412], [2.829, 8.591, 11.401], [5.71, 4.23, 5.638], [5.738, 3.947, 8.903], [6.677, 6.156, 11.635], [7.265, 4.733, 12.261], [6.601, 0.575, 11.592], [0.383, 4.255, 12.722], [1.685, 7.072, 7.74], [0.053, 6.23, 6.002], [9.991, 10.393, 6.128], [1.025, 9.971, 6.354], [4.966, 3.421, 11.842], [6.66, 10.376, 8.59], [6.28, 5.552, 6.426], [3.852, 8.416, 7.394], [5.303, 1.534, 5.338], [3.381, 3.003, 6.185], [5.571, 2.79, 7.764], [1.128, 8.597, 5.525], [1.036, 3.535, 10.082], [5.718, 0.02, 5.785], [2.946, 6.941, 5.434], [3.466, 8.976, 14.713], [9.792, 1.176, 19.349], [5.959, 9.665, 22.005], [6.341, 3.972, 18.851], [6.86, 8.285, 19.239], [5.956, 4.418, 22.006], [8.28, 4.924, 15.024], [7.709, 4.092, 23.817], [7.709, 9.343, 23.818], [4.207, 5.532, 22.3], [6.369, 0.73, 18.714], [0.93, 10.598, 20.218], [9.396, 4.299, 19.618], [9.457, 9.666, 22.001], [0.715, 1.65, 23.764], [7.707, 10.781, 22.291], [10.142, 4.207, 14.538], [2.308, 4.354, 19.418], [0.062, 1.398, 15.73], [9.461, 1.691, 21.81], [4.209, 1.65, 23.764], [2.455, 4.419, 22.007], [8.433, 2.58, 19.677], [0.667, 3.266, 15.9], [4.209, 10.78, 22.292], [4.252, 0.426, 20.277], [0.706, 4.09, 23.824], [9.412, 2.228, 14.314], [6.637, 2.596, 16.488], [5.958, 6.942, 21.815], [2.457, 8.196, 23.396], [0.149, 6.228, 15.334], [2.457, 2.943, 23.392], [8.982, 7.972, 19.665], [9.458, 2.945, 23.392], [8.026, 5.818, 20.122], [3.29, 9.932, 16.469], [0.703, 9.343, 23.818], [0.708, 5.53, 22.299], [0.502, 6.694, 17.208], [3.957, 5.308, 20.189], [2.46, 1.696, 21.804], [9.2, 4.787, 17.749], [2.186, 8.776, 19.949], [4.204, 4.09, 23.82], [5.239, 9.551, 19.053], [7.408, 4.389, 16.768], [9.461, 4.415, 22.005], [7.701, 1.653, 23.762], [1.512, 8.23, 16.559], [0.714, 6.902, 23.768], [0.706, 10.782, 22.291], [9.573, 0.964, 17.407], [2.462, 6.946, 21.812], [2.456, 9.67, 22.01], [9.457, 6.942, 21.814], [7.71, 6.902, 23.77], [7.289, 8.204, 15.2], [5.624, 2.295, 19.589], [5.956, 1.692, 21.806], [4.209, 9.339, 23.818], [5.959, 8.194, 23.396], [6.268, 5.91, 17.047], [1.64, 0.236, 15.538], [9.458, 8.198, 23.394], [0.57, 7.817, 19.434], [4.03, 8.024, 19.714], [5.956, 2.944, 23.39], [7.71, 5.532, 22.297], [4.208, 6.899, 23.774], [5.134, 9.104, 17.164], [9.162, 7.719, 17.714], [2.181, 2.026, 12.586], [8.926, 0.516, 13.358], [3.692, 2.793, 19.214], [2.766, 9.999, 18.459], [7.791, 9.592, 16.701], [4.314, 1.112, 16.449], [8.795, 9.936, 19.579], [0.617, 5.214, 20.24], [9.524, 9.98, 15.117], [2.486, 1.313, 19.674], [6.75, 7.152, 12.871], [8.202, 6.786, 14.189], [0.905, 8.727, 14.379], [5.11, 2.483, 14.35], [1.954, 5.467, 17.894], [6.484, 0.297, 15.214], [4.044, 1.95, 12.916], [5.537, 8.964, 13.673], [0.88, 0.967, 10.465], [5.751, 6.193, 19.147]]}, "run_times": ["melt and quench of 2 cells with the learned potential PET-MAD, 64 runs (164 atoms): 2,047 to 6,307 s each on 4 vCPUs (AMD EPYC, Intel Xeon).", "r²SCAN relaxation, 128 runs (164 atoms): 174 to 1,179 s each on 16 vCPUs (AMD EPYC, Intel Xeon).", "HSE06 single point, 4 runs (164 atoms): 700 to 747 s each on 16 vCPUs (AMD EPYC)."]}